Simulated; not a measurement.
{"formula": "C8H20Br2CoO6", "space_group": "P-1", "property": "lattice thermal conductivity", "of": {"temperature_K": 600}, "method": {"name": "the phonons' Boltzmann equation with three-phonon, four-phonon and isotope scattering but none by spins, and wave-like tunnelling between branches, on forces from r²SCAN+rVV10", "program": "The DFT code, phono3py 4.13 and FourPhonon 1.3, with our own scripts for the force constants", "known_error": "In our tests near 300 K, some in PBEsol, crystals that were too anharmonic for this method or had imaginary modes came out at 0.3 to 4 times the measured value."}, "notes": ["The forces are those of the ferromagnetic state that was calculated, at 0 K. Heat that the spins carry is left out, and so is their scattering of phonons. That scattering would lower the lattice's part, above all where the spins are disordered. In our test at 300 K, MnF₂, MnO and MnTe, and NiO and Fe₂O₃ with a U, came out at 0.7 to 1.4 times their measured conductivities, but Cr₂O₃ at 3.4 times.", "Wavevectors q are in the reciprocal axes of the conventional cell.", "The remaining notes are on the crystal's structure and ground state.", "Without a U, the gap in r²SCAN+rVV10 of a compound with moments on an open d shell can be several times too narrow.", "r²SCAN+rVV10 can choose the wrong magnetic order, or give one to a crystal that really has none."], "caution": "Some of these results are doubtful; see the notes after them.", "structure": {"cell": {"a": 5.716, "b": 6.86, "c": 10.062, "alpha": 99.77, "beta": 102.04, "gamma": 111.76}, "sites": [["Co", "1a", 0, 0, 0], ["H", "2i", 0.1609, 0.2516, 0.7913], ["H", "2i", 0.1609, 0.4851, 0.9023], ["H", "2i", 0.2343, 0.6306, 0.3586], ["H", "2i", 0.2665, 0.9549, 0.2347], ["H", "2i", 0.2637, 0.7418, 0.5379], ["H", "2i", 0.3023, 0.1053, 0.6065], ["H", "2i", 0.3024, 0.2507, 0.4748], ["H", "2i", 0.3539, 0.5693, 0.1493], ["H", "2i", 0.4533, 1.0007, 0.1381], ["H", "2i", 0.4921, 0.3969, 0.2153], ["C", "2i", 0.2729, 0.3886, 0.8852], ["C", "2i", 0.332, 0.7779, 0.447], ["C", "2i", 0.3713, 0.1373, 0.5151], ["C", "2i", 0.4645, 0.4722, 0.1297], ["O", "2i", 0.2495, 0.9374, 0.4042], ["O", "2i", 0.2673, 0.9366, 0.1356], ["O", "2i", 0.3109, 0.2977, 0.0028], ["Br", "2i", 0.0981, 0.817, 0.7875]], "relaxed_in": "r²SCAN+rVV10", "starting_structure": "a measured one from the Crystallography Open Database"}, "values": {"conductivity_W_per_m_K": null}, "ground_state": {"method": "r²SCAN+rVV10", "program": "dft", "energy_above_hull_meV_per_atom": 161, "magnetic_order": "ferromagnetic", "kind_of_order_is_decided_in_this_method": false}, "notes_on_the_results": {"notes": ["The conductivity isn't settled, since the calculation gives its phonons a mean width of 27.4% of their frequencies, counting none as over 100%, which is too wide for the method, whose limit is 8%. That width may be the method's error, since the crystal has stiff bonds, with phonons up to 3444 cm⁻¹, and where such bonds swing, as in a molecular ion, this method can overstate four-phonon scattering. Without four-phonon scattering, whose calculated rates are unsure once they are so high, the mean width would be 3.9%. The fitted force constants give no imaginary phonon.", "Much of the heat would pass by tunnelling between modes, which this method overestimates in a crystal of weakly bound layers, chains or molecules. The solution itself came to 3.01 W/(m K), as a mean over directions. That and the figures below may be far off, and count as no values. In our tests, crystals that were too anharmonic mostly came out at 0.4 to 0.9 times their measured conductivities, but CuI at 4 times. The force constants were fitted to the forces in 142 randomly displaced supercells, with Born charges found by perturbation theory with PBEsol+U, on the crystal as relaxed in that, with a U of 3.32 eV on Co.", "By direction, the solution came to 2.71 W/(m K) along a, 3.52 along b and 3.41 along c, and its principal values are 1.98, 3.41 and 3.64. The lowest lies 16° from the normal to b and c. The lowest isn't settled, since much of it is tunnelling between modes, which this method overestimates across weakly bound layers or chains. The middle principal value, 3.41, may be too high, since 96% of it is tunnelling between modes, which this method overestimates across weakly bound chains or molecules.", "The heat capacity is 2.67 MJ/(m³ K). In displacements as large as classical thermal motion's, the cubic forces are 18% of the harmonic ones. The strongest bonds set that figure, which says little of a loosely held atom. Over all the modes, most of which carry little heat, the phonons' widths are on average 27.4% of their frequencies, and would be 3.9% without four-phonon scattering. Four-phonon collisions make 36% of the scattering of those that carry the heat.", "Half of the heat is carried by phonons below 42 cm⁻¹, and nine tenths below 199, in a spectrum that reaches 3444 and whose widest gap runs from 1648 to 2982. Half is carried by free paths of over 2.1 nm, in modes that hold 0.57% of the heat capacity. Half is carried by phonons that are faster than 1.8 km/s, and half by those that live longer than 1.2 ps. These medians follow whichever modes still carry the heat, so more scattering can raise them.", "By frequency, in steps of 25 cm⁻¹ from zero, the shares of the heat are 24, 40, 13, 3, 2, 3, 2, 3, 4 and 3%, with 3% above 250. By branch, counted from the lowest at each wavevector, the first 6 carry 21, 24, 23, 6, 1 and 1%, and the other 105 together 24%.", "These are the 8 modes with the largest shares of the heat on this mesh of 105 wavevectors, each with its number of equivalent wavevectors, its frequency, speed and lifetime, and their joint share: branch 3 at q = (1/7, 0, 0), ×2, 42 cm⁻¹, 4.0 km/s, 1.8 ps, 6.0%; branch 3 at q = (0, 1/5, 0), ×2, 47 cm⁻¹, 3.7 km/s, 1.5 ps, 5.0%; branch 2 at q = (1/7, −1/5, 0), ×2, 24 cm⁻¹, 2.1 km/s, 3.8 ps, 4.1%; branch 3 at q = (1/7, −1/5, 0), ×2, 33 cm⁻¹, 3.0 km/s, 1.8 ps, 3.8%; branch 1 at q = (1/7, 0, −1/3), ×2, 22 cm⁻¹, 1.8 km/s, 4.2 ps, 3.6%; branch 1 at q = (0, 1/5, 0), ×2, 19 cm⁻¹, 1.6 km/s, 4.3 ps, 2.7%; branch 2 at q = (0, 1/5, 0), ×2, 23 cm⁻¹, 2.0 km/s, 2.9 ps, 2.7%; branch 2 at q = (0, 0, 1/3), ×2, 24 cm⁻¹, 1.9 km/s, 2.5 ps, 2.7%. The modes nearest Γ also stand for the longer waves that the mesh misses, so their shares, and those of the lowest frequencies, depend on the mesh. The four-phonon rates are sampled at random, so the lifetime and share of a mode that is scattered mostly that way can be far off.", "It would be 6% higher without four-phonon scattering, the same with one isotope of each element, and the same by relaxation times, which treat every collision as resisting the flow. Tunnelling between modes gives 94% of it, or 2.8 W/(m K), which is left out of the shares of the heat above. In grains of 100 nm, whose walls scatter every phonon, it is 3.00 W/(m K), or 100% as much. That includes 2.8 W/(m K) of tunnelling, which was calculated again with the walls' scattering added to the modes' widths. Of the heat in those grains, tunnelling aside, half is carried below 42 cm⁻¹ and nine tenths below 199, and the lowest three branches carry 67%. Tunnelling isn't calculated again for the mean values without four-phonon scattering and with one isotope of each element, but is held at 2.8 W/(m K).", "By the fitted force constants, the lowest optical mode at Γ is 60 cm⁻¹, with 71% of its kinetic energy on Br and 13% on C; and the lowest mode of the waves that double the cell, at q = (0, 0, 1/2), is 28 cm⁻¹, with 43% of its kinetic energy on Br, 20% on O, 18% on Co and 15% on C. Under 40 cm⁻¹ the fit can be off by tens of cm⁻¹, and can hide a weak instability. A mode can be low because its atoms are heavy, so these shares needn't show which atom is held most loosely.", "At 600 K its phonons are strongly damped. Heat then also shifts their frequencies, which is left out, and can change the value by a third or more. The widths and the four-phonon share may be too high, and the conductivity too low, since the crystal has stiff bonds, with phonons up to 3444 cm⁻¹, and where such bonds swing, as in a molecular ion, this method can overstate four-phonon scattering. Hydrogen's zero-point motion is large, and its effect on the force constants is left out. In our test, r²SCAN gave LiH 1.5 times its measured conductivity, and NaH 3 times a pressed pellet's.", "In its harmonic spectrum, by frozen waves, a mode at Γ or on the zone's boundary is too soft, beside the calculation's noise, to be sure of its frequency or that it's real.", "The remaining notes are on the crystal's structure and ground state.", "The magnetic order is undecided, since the lowest states are too close to rank with confidence."]}, "run_times": {"this_property": ["Drawing of randomly displaced supercells: 12 s on 4 vCPUs (AMD EPYC).", "r²SCAN+rVV10 single point, 146 runs (spin-polarised): from 18 s (148 atoms, 6 k-points) to 86 s (185 atoms, 12 k-points) on 16 vCPUs, summing to 92 min.", "PBEsol+U single point, 2 runs (37 atoms, 30 k-points, spin-polarised): 9 to 11 s each on 16 vCPUs (AMD EPYC).", "PBEsol+U search for the lowest filling of the orbitals (37 atoms, 8 k-points, spin-polarised, light settings): 15 s on 4 vCPUs (AMD EPYC).", "PBEsol+U relaxation, 2 runs (37 atoms, spin-polarised): 19 s (120 k-points, 2 steps) and 25 s (30 k-points, 11 steps) on 16 vCPUs (AMD EPYC).", "PBEsol+U single point with band energies, 2 runs (37 atoms, 120 k-points, spin-polarised): 34 s (bands at 31 k-points) and 41 s (bands at 113 k-points) on 16 vCPUs (AMD EPYC).", "PBEsol+U DFPT permittivity and Born charges with their ground state (37 atoms, 48 k-points, further k-points of its own for the field's response, spin-polarised): 3.2 min on 16 vCPUs (AMD EPYC).", "phono3py and FourPhonon, phonon Boltzmann transport with three-phonon scattering and randomly sampled four-phonon processes, after a fit of force constants to given forces (37 atoms, 105 three-phonon q-points): 39 min on 32 vCPUs (AMD EPYC).", "Together these used 47 vCPU-hours."]}}